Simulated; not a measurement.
{"material": "amorphous Si₁₇Se₈₃", "nominal_atomic_percent": {"Se": 83.0, "Si": 17.0}, "how_its_cells_were_made": "A learned potential (a NEP) cooled 6 melts of about 100 atoms (starting temperature 1200 K) at 0.7 K/ps, under 0.3 GPa, and another, PET-MAD, annealed them. VASP, in r²SCAN+rVV10 without spin, then relaxed each glass's atoms and volume at 0 K. The melts were cooled under a load, which was chosen to bring six trial glasses near their measured densities. So fast a quench leaves more disorder than a real glass has, and the composition may really crystallise or unmix.", "cell": "Number 6 of 6. One cell's values scatter about the glass's.", "atoms_in_the_cell": {"Se": 83, "Si": 17}, "structure": {"method": "A learned potential's quench, last relaxed in r²SCAN+rVV10 by our DFT code.", "cubic_cell_side_angstrom": 14.414, "positions_angstrom": {"Se": [[3.89, 12.86, 4.73], [5.99, 0.28, 11.28], [6.25, 12.68, 14.24], [12.32, 10.97, 5.68], [4.28, 13.15, 2.41], [4.88, 5.53, 9.0], [7.26, 9.46, 7.98], [6.93, 10.37, 5.74], [6.39, 8.49, 11.05], [0.82, 10.05, 7.53], [8.65, 4.88, 4.75], [5.22, 8.48, 14.39], [2.91, 11.04, 8.05], [3.14, 1.65, 0.17], [2.35, 14.37, 1.6], [12.4, 10.76, 12.99], [0.52, 13.69, 6.75], [5.17, 3.69, 2.47], [5.64, 13.14, 7.77], [5.01, 6.18, 0.01], [11.73, 6.53, 7.4], [0.34, 5.3, 13.85], [1.4, 4.32, 10.25], [13.78, 12.73, 13.18], [9.06, 2.57, 4.97], [0.92, 11.48, 3.89], [9.72, 9.39, 1.22], [11.55, 3.88, 9.54], [12.16, 13.96, 3.66], [1.28, 2.97, 6.1], [5.89, 10.77, 10.97], [13.16, 8.67, 2.7], [1.79, 1.62, 4.17], [1.89, 7.94, 1.01], [1.84, 10.61, 11.26], [14.09, 1.06, 9.81], [8.92, 11.43, 2.04], [14.04, 1.89, 1.06], [8.61, 5.15, 12.11], [8.68, 8.4, 11.63], [3.78, 9.13, 1.76], [4.74, 3.68, 12.14], [2.33, 0.89, 12.45], [11.27, 5.07, 0.97], [4.77, 11.43, 12.93], [4.0, 5.53, 5.13], [7.49, 3.51, 9.63], [8.57, 5.15, 8.38], [2.41, 12.45, 9.84], [10.58, 0.57, 11.05], [7.2, 5.44, 6.49], [0.04, 9.35, 0.82], [9.39, 10.24, 8.39], [7.75, 1.54, 8.31], [6.61, 11.3, 1.72], [12.0, 3.19, 12.57], [2.97, 6.96, 11.92], [8.84, 7.85, 2.81], [12.72, 12.0, 9.4], [11.91, 7.17, 12.41], [8.98, 12.54, 9.01], [11.54, 0.69, 7.42], [12.52, 2.83, 4.06], [13.74, 7.35, 10.87], [3.42, 9.25, 5.23], [6.61, 1.88, 1.99], [1.41, 11.63, 13.31], [10.32, 1.3, 1.09], [6.36, 5.61, 1.92], [8.28, 3.4, 13.61], [0.92, 6.64, 6.35], [5.69, 8.81, 4.58], [4.06, 7.67, 8.36], [11.89, 4.14, 7.17], [8.75, 7.1, 13.55], [3.77, 1.76, 9.01], [10.36, 11.69, 12.34], [0.98, 4.97, 2.94], [9.76, 8.41, 4.87], [11.85, 7.24, 5.22], [7.64, 13.8, 4.61], [5.29, 1.89, 5.48], [12.06, 12.14, 2.12]], "Si": [[10.79, 12.8, 10.36], [0.91, 5.99, 11.75], [3.12, 7.25, 6.32], [5.8, 0.63, 9.03], [0.19, 2.83, 3.09], [12.51, 5.24, 13.48], [1.78, 4.95, 5.09], [12.22, 1.38, 2.33], [4.14, 1.64, 11.27], [11.88, 1.62, 9.48], [5.61, 14.06, 5.65], [13.19, 10.77, 3.56], [3.5, 5.06, 10.76], [10.46, 3.22, 14.27], [7.17, 1.58, 4.19], [0.08, 11.59, 6.01], [13.33, 13.94, 8.31]]}}, "density": {"method": "The volume that VASP's r²SCAN+rVV10 gave after the learned potential's quench.", "known_error": "It was about 4% under the measured density in 32 chalcogenide glasses and films.", "g_per_cm3": 3.9}, "thermal_conductivity": {"method": "Calculated by the harmonic theory of Allen and Feldman, in r²SCAN+rVV10 without spin, by our plane-wave PAW DFT code. That relaxed the cell's atoms again at its volume, to 0.003 eV/Å, and found its force constants by perturbation theory, at 300 eV and Γ. They were interpolated to 4×4×4 wavevectors, with the long-ranged forces of the Born charges. A mode's diffusivity sums its couplings to the others by the heat flux, and we gave that sum's delta function a Gaussian's standard deviation of 0.4 meV, which is four spacings of the lower half of the modes. The modes have Bose–Einstein statistics, and the structure is frozen at every temperature. Anharmonicity, the long free paths of sound waves, any electrons' heat and a film's interfaces are left out.", "known_error": "It usually reads low, and it failed its check on changes. For about 35 chalcogenide glasses and films at room temperature, it gave a median of about 0.75 of the measured value, and 0.6 to 1.15 for eight in ten. Most bulk selenides read about 0.7, as did Ge₂Sb₂Te₅, the best-measured film, while one laboratory's films and two Te-rich glasses mostly read high. It followed the changes among bulk Ge–Ga–Se glasses, but among like tellurides it did worse than assuming none. Other temperatures are unchecked, and many such glasses soften or crystallise below 600 K.", "cautions": ["Some of these results are doubtful; see the notes after them."], "at_300_k_w_per_m_k": 0.141, "along_x_y_and_z_at_300_k_w_per_m_k": [0.125, 0.141, 0.157], "by_temperature_w_per_m_k": {"100 K": 0.127, "150 K": 0.134, "200 K": 0.138, "250 K": 0.14, "300 K": 0.141, "400 K": 0.143, "500 K": 0.143, "600 K": 0.144}, "notes_on_the_results": {"cautions": ["In this cell, some interpolated modes away from Γ are imaginary, and are left out."]}}, "dielectric_response": {"method": "Perturbation theory in r²SCAN+rVV10 by our DFT code, on one shifted k-point, with the ions' part from the harmonic modes at Γ. One soft mode can dominate that part in a cell.", "known_error": "These weren't checked against measurements, and defect levels in a quenched cell's gap can inflate them. In 99 chalcogenide cells the electronic constant was a median 6% above that of a method in VASP, and the static one 9%.", "electronic_dielectric_constant": 6.07, "static_dielectric_constant": 7.51, "mean_born_charges_e": {"Se": -0.47, "Si": 2.29}}, "run_times": ["r²SCAN+rVV10 relaxation, perturbation theory with a field and Allen–Feldman sums in our DFT code (100 atoms): 1,136 s on 16 vCPUs (AMD EPYC)."]}